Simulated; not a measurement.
{"formula": "CoGa4", "space_group": "R-3m", "property": "relaxed structure and formation energy", "method": {"name": "r²SCAN", "program": "dft", "known_error": "On alloys and other crystals with few anions or none in our tests, it missed measured formation enthalpies by 0.05 eV per atom and volumes by 1.5% on average. Its competing phases and elements may have used any of our builds. Put on one zero, their energies agreed within 0.13 meV per atom in nine of ten, but about one magnetic run in fifty ended in another state."}, "notes": ["A learned potential took the relaxation's first steps, and DFT finished it. No distortion of lower symmetry was looked for, except any that an order of spins or orbitals brings, so the crystal may be unstable against one.", "The hull is built from a list of measured and predicted phases of these elements, in the same method. Most of those were relaxed by a learned potential and then loosely by DFT, which in a few left the potential's cell as it was.", "In our tests the cohesive energies of 22 transition metals missed by 0.4 eV per atom on average, and a compound carries its elements' errors in proportion.", "The states at the Fermi level are averaged over about 0.1 eV.", "A label such as Ga1 counts that element's sites, in the structure's order.", "The formation energy is relative to ferromagnetic fcc Co (lower in r²SCAN than its usual form) and α-Ga.", "r²SCAN puts the magnetic metals Cr, Fe and Co too low in energy beside many of their compounds, so one that has been made can seem unstable, most of all where that element is among its competing phases. In our tests, the formation energies of CoSb, Co₂P, Zr₂Co, HfCo₂, FeGe, FeSi and Cr₃Si lay about 0.1 to 0.2 eV per atom above measured ones, but those of Pt's alloys with Cr or Fe (CrPt₃, FePt, FePt₃ and Fe₃Pt) lay about as far below."], "structure": {"cell": {"a": 3.916, "c": 18.695}, "sites": [["Co", "3a", 0, 0, 0], ["Ga", "6c", 0, 0, 0.1285], ["Ga", "6c", 0, 0, 0.3743]], "relaxed_in": "r²SCAN", "before_relaxation": {"source": "a calculated one from the Alexandria database", "space_group": "R-3m", "cell": {"a": 3.959, "c": 18.914}, "sites": [["Co", "3a", 0, 0, 0], ["Ga", "6c", 0, 0, 0.1291], ["Ga", "6c", 0, 0, 0.3755]]}}, "values": {"formation_energy_eV_per_atom": -0.068, "energy_above_hull_meV_per_atom": 82, "cohesive_energy_eV_per_atom": 3.28, "band_gap_eV": 0.0, "states_at_fermi_level_per_eV_per_atom": 0.34, "unenhanced_sommerfeld_coefficient_mJ_per_K2_per_mol_of_atoms": 0.8, "density_g_per_cm3": 6.78, "volume_Å3_per_atom": 16.56, "magnetic_order": "none", "dimensions_of_bonding": 3, "is_polar": false, "nearest_neighbours_Å": {"Co–Ga": 2.39}, "neighbours": {"Co": "8 Ga (6 at 2.39 and 2 at 2.40 Å) [cube]", "Ga1": "1 Co at 2.40 Å and 6 Ga (3 at 2.67 and 3 at 2.79 Å)", "Ga2": "3 Co at 2.39 Å and 6 Ga (3 at 2.73 and 3 at 2.79 Å)"}, "shortest_distances_of_other_pairs_Å": {"Co–Co": 3.92}, "lowest_mixture_of_other_formulas": [{"formula": "CoGa3", "space_group": "P4_2/mnm", "share_of_atoms": 0.8, "formation_energy_eV_per_atom": -0.187, "structure_is_from": "the Materials Project"}, {"formula": "Ga", "share_of_atoms": 0.2}], "energy_above_that_mixture_meV_per_atom": 82}, "notes_on_the_results": {"notes": ["Another structure of this formula, one built by analogy with a form of MnGa₄, in space group Im-3m, lies 13 meV per atom below the crystal. That structure has a formation energy of −0.081 eV per atom and 16.7 Å³ per atom, and is listed with 5 atoms in its primitive cell. On its own mesh of k-points, that structure's gap is zero in r²SCAN.", "No lower state came from starting with parallel or opposed spins."]}, "run_times": {"relaxation_and_ground_state": ["The learned potential PET-OMat, first guess at the structure, which DFT may not use (5 atoms): 6 s on 4 vCPUs (Intel Xeon).", "r²SCAN single point, 9 runs: from 3 s (5 atoms, 392 k-points, light settings) to 71 s (10 atoms, 196 k-points, spin-polarised, light settings) on 4 vCPUs, summing to 2.3 min.", "r²SCAN relaxation (5 atoms, 500 k-points, 6 steps): 9 s on 4 vCPUs (Intel Xeon 6975P-C).", "r²SCAN single point with band energies (5 atoms, 500 k-points, bands at 300 k-points): 7 s on 4 vCPUs (AMD EPYC 9R45).", "Together these used 11 vCPU-minutes."]}}